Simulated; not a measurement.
{"formula": "As2OS2", "space_group": "P1", "property": "Bader charges", "method": {"name": "r²SCAN+rVV10, with Bader's analysis of the density", "program": "our DFT code", "known_error": "In our tests on over 100 crystals, our DFT code's and VASP's mean charges of an element differed by 0.01 e in the median, and by about 0.3 e at most, in perchlorates, where our DFT code's match a calculation with all the electrons."}, "notes": ["Sites are numbered by element in the order of the structure's list, and are given only where an element's atoms differ by 0.05 e or more.", "A Bader charge is not an oxidation state: in a salt it's usually smaller, and in an alloy it also counts how the atoms share the space.", "Our own script averages the atoms' charges, and gives any maximum of the density on a bond between two like atoms of a non-metal or metalloid to those atoms.", "The remaining notes are on the crystal's structure and ground state.", "The gap in r²SCAN+rVV10 is typically 20 to 30% too narrow, by our tests."], "caution": "The crystal's structure or ground state is in some doubt; see the notes after the results.", "structure": {"cell": {"a": 4.366, "b": 5.495, "c": 9.51, "alpha": 64.83, "beta": 88.56, "gamma": 90.78}, "sites": [["As", "1a", 0, 0, 0], ["As", "1a", 0.0965, 0.1688, 0.4786], ["As", "1a", 0.6151, 0.3401, 0.215], ["As", "1a", 0.7988, 0.5123, 0.6938], ["O", "1a", 0.2179, 0.308, 0.2747], ["O", "1a", 0.7067, 0.206, 0.4188], ["S", "1a", 0.109, 0.4476, 0.9024], ["S", "1a", 0.168, 0.5624, 0.5065], ["S", "1a", 0.6249, 0.9457, 0.1869], ["S", "1a", 0.6912, 0.063, 0.7906]], "relaxed_in": "r²SCAN+rVV10", "starting_structure": "a calculated one from the Alexandria database"}, "values": {"mean_charges_e": {"As": 1.23, "O": -1.2, "S": -0.63}, "charges_of_unlike_sites_e": {"As1": 0.92, "As2": 1.54, "As3": 1.54, "As4": 0.92}, "mean_basin_volumes_Å3": {"As": 18.1, "O": 13.9, "S": 26.6}}, "ground_state": {"method": "r²SCAN+rVV10", "program": "our DFT code", "energy_above_hull_meV_per_atom": 52, "magnetic_order": "none"}, "repeats": [{"of": "Bader's analysis", "report": ["The program critic2 divided VASP's r²SCAN+rVV10 density of our DFT code's structure among the atoms by Bader's method.", "Bader charges, in e, as each element's mean: As +1.20, O −1.20 and S −0.60.", "Where an element's atoms differ, their charges by site are: As1 +0.88, As2 +1.52, As3 +1.53 and As4 +0.88."]}], "notes_on_the_results": {"notes": ["The remaining notes are on the crystal's structure and ground state.", "The crystal's relaxation moved far from the starting structure."]}, "run_times": {"this_property": ["Our DFT code, r²SCAN+rVV10 single point with Bader charges (10 atoms, 196 k-points): 16 s on 16 vCPUs (AMD EPYC)."]}}